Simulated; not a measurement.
{"formula": "Cu2MgSiSe2S2", "space_group": "Fmm2", "property": "point defect", "of": {"defect": "Cu vacancy"}, "method": {"name": "r²SCAN supercell at one k-point, searched from several starting structures in PBEsol, corrected for its size, and set against HSE06's band edges", "program": "VASP 6.6.1, with our DFT code for the band edges and the permittivity, and pydefect 0.10.1 for the correction"}, "notes": ["Charges from +1 to −1 were calculated, in a supercell of 48 atoms whose images lie 10.2 Å apart. There, at one mean-value k-point, away from Γ, VASP relaxed six defect structures with PBEsol, and then, with r²SCAN, the best at each charge that the defect held. A relaxation stops, often at its first step in the second functional, once it is predicted to gain under 4 meV more in the first or 8 meV in the second, and that gain is counted. One that runs out of steps may have up to 50 meV left. The size correction (after Kumagai and Oba) uses a static permittivity of 8.5 to 8.9 by axis.", "The remaining notes are on the crystal's structure and ground state.", "r²SCAN puts Cu's and Ag's filled d levels too high, so such a compound's gap is typically 0.6 to 1.1 eV too narrow, and can close."], "caution": "Some of these results are doubtful; see the notes after them.", "values": {"host_band_gap_eV": 2.41, "stable_charges": [0, -1], "transition_levels": [{"charges": "0/-1", "above_valence_band_eV": 0.14, "below_conduction_band_eV": 2.27, "kind": "shallow acceptor"}], "formation_energy_with_fermi_level_at_valence_band_top_eV": {"0": 1.14, "-1": 1.28}, "formation_energy_with_fermi_level_in_mid_gap_eV": 0.08, "growth_for_these_energies": {"favours_the_defect": "most", "chemical_potentials_from_elements_at_0_K_eV": {"Cu": 0.0}, "in_equilibrium_with": ["the phases into which the crystal would decompose, in its place", "elemental Cu"]}}, "structure": {"cell": {"a": 7.811, "b": 7.832, "c": 10.548}, "sites": [["Cu", "8b", 0.25, 0.25, 0], ["Mg", "4a", 0, 0, 0.2234], ["Si", "4a", 0, 0, 0.7328], ["Se", "8c", 0, 0.2318, 0.864], ["S", "8d", 0.2214, 0, 0.6101]], "relaxed_in": "r²SCAN", "starting_structure": "a calculated one from the Open Quantum Materials Database"}, "ground_state": {"method": "r²SCAN", "program": "our DFT code", "energy_above_hull_meV_per_atom": 25, "magnetic_order": "none"}, "notes_on_the_results": {"notes": ["Aligned by the mean electrostatic potential, HSE06's valence-band top lies 0.67 eV below r²SCAN's, and its conduction-band bottom 0.07 eV above r²SCAN's, whose gap is 1.67 eV with the supercell's settings. Unless it is said below, a deep level stays put while those edges move, so its depth changes by that edge's shift.", "The level (0/−1) is shallow: no deeper state of its hole was found by a search that began in PBEsol, and a hydrogen-like model with a calculated band mass of 0.8 free-electron masses binds it by roughly 0.14 eV.", "At a charge of −1, its 2 nearest S (at first 2.29 Å away) move about 0.05 Å inwards, and its 2 nearest Se (at first 2.43 Å away) move about 0.15 Å inwards.", "These energies put the crystal 25 meV per atom above its competing phases of other formulas, which is within the functional's error, so it is taken as level with them, which narrows the chemical potentials' range or fixes them.", "With the Fermi level less than 1.13 eV below the conduction-band bottom its energy is below zero, so it would form until it had pushed the Fermi level back.", "HSE06 often makes so wide a gap too narrow, by a few tenths of an eV or, in the widest, by over 2 eV, so levels may lie further from one edge or both than is given, and one just inside the true gap may be missed. The edges' error also passes into the formation energies of charged states, and of those with a shallow or localised carrier."], "on_the_method": {"known_error": "This sort of defect wasn't checked systematically, but donors' levels deeper than 0.1 eV were 0.4 eV from measured ones on average, and anion vacancies' 0.6 eV; formation energies were 0.5 eV off for Schottky and Frenkel pairs, nearly all in halides, and a like calculation of neutral oxygen vacancies was 0.8 eV off."}}, "run_times": {"this_property": ["Our DFT code, r²SCAN single point (8 atoms, 4×4×4 k-mesh): 8 s on 4 vCPUs (AMD EPYC).", "Our DFT code, HSE06 single point with band energies (8 atoms, 4×4×4 k-mesh, bands at 3 k-points): 46 s on 16 vCPUs (AMD EPYC).", "Our DFT code, r²SCAN single point with band energies (8 atoms, 128 k-points, bands at 4 k-points): 9 s on 4 vCPUs (AMD EPYC).", "Our DFT code, r²SCAN DFPT Γ-point phonons, permittivity and Born charges with their ground state (8 atoms, 96 k-points, further k-points of its own for the field's response): 42 s on 16 vCPUs (AMD EPYC).", "pydefect, finite-size charge corrections, 5 runs: 2 to 3 s each on 4 vCPUs (AMD EPYC), summing to 14 s.", "Its runs, timed or not, include those on the perfect crystal, and any on an element, but not those behind its hull of competing phases."]}}